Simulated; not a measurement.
{"formula": "FeNpI6", "space_group": "P-31m", "property": "relaxed structure and formation energy", "method": {"name": "r²SCAN+U+rVV10 (U = 2.5 eV on Fe)", "program": "dft", "known_error": "On oxides and halides with a U in our tests, it missed measured formation enthalpies by 0.03 eV per atom and volumes by 2% on average. Its competing phases and elements may have used any of our builds."}, "notes": ["A learned potential took the relaxation's first steps, and DFT finished it. No distortion of lower symmetry was looked for, except any that an order of spins or orbitals brings, so the crystal may be unstable against one.", "The energies of the metals with a U, and of O₂, F₂ and Cl₂, each have a shift that is fitted to measured formation enthalpies.", "The formation energy is relative to Fe's fitted energy, α-Np and solid I₂.", "Our list of phases has no other structure of this formula, so none was compared.", "A partly filled 5f shell has several states in r²SCAN, and a calculation can end in one that is up to 0.1 eV per atom above the lowest, with another gap and another ranking of the magnetic orders.", "The moments on neptunium are the spins alone, without the orbital moment, which opposes the spin and is usually as large or larger. The real moments on neptunium, and their order, may be quite different, or they may vanish.", "Neptunium has no stable isotope, so this crystal is radioactive.", "The calculation leaves out spin–orbit coupling, which may narrow its gap.", "r²SCAN+U+rVV10 can choose the wrong magnetic order, or give one to a crystal that really has none."], "caution": "Some of these results are doubtful; see the notes after them.", "structure": {"cell": {"a": 7.249, "c": 6.972}, "sites": [["Fe", "1a", 0, 0, 0], ["Np", "1b", 0, 0, 0.5], ["I", "6k", 0.3249, 0, 0.2329]], "relaxed_in": "r²SCAN+U+rVV10 (U = 2.5 eV on Fe)", "before_relaxation": {"source": "a calculated one from the Alexandria database", "space_group": "P-31m", "cell": {"a": 7.903, "c": 6.93}, "sites": [["Fe", "1a", 0, 0, 0], ["Np", "1b", 0, 0, 0.5], ["I", "6k", 0.2968, 0, 0.2307]]}}, "values": {"formation_energy_eV_per_atom": -0.861, "energy_above_hull_meV_per_atom": 13, "band_gap_eV": 1.02, "gap_is_direct": false, "least_direct_gap_eV": 1.06, "density_g_per_cm3": 5.52, "volume_Å3_per_atom": 39.65, "magnetic_order": "ferrimagnetic", "kind_of_order_is_decided_in_this_method": true, "net_moment_μB_per_formula_unit": 3.0, "dimensions_of_bonding": 1, "is_polar": false, "nearest_neighbours_Å": {"Fe–I": 2.86, "Np–I": 3.0}, "neighbours": {"Fe": "6 I at 2.86 Å [FeI₆ octahedron]", "Np": "6 I at 3.00 Å [NpI₆ octahedron, angles 86 to 94°]", "I": "1 Fe at 2.86 Å and 1 Np at 3.00 Å"}, "shortest_distances_of_other_pairs_Å": {"Fe–Np": 3.49}, "lowest_mixture_of_other_formulas": [{"formula": "NpI3", "space_group": "Cmcm", "share_of_atoms": 0.5, "formation_energy_eV_per_atom": -1.425, "structure_is_from": "the Materials Project"}, {"formula": "FeI2", "space_group": "C2/m", "share_of_atoms": 0.375, "formation_energy_eV_per_atom": -0.431, "structure_is_from": "the Materials Project"}, {"formula": "I2", "share_of_atoms": 0.125}], "energy_above_that_mixture_meV_per_atom": 13}, "notes_on_the_results": {"notes": ["The hull is built from a list of measured and predicted phases of these elements, in the same method. Most of those were relaxed by a learned potential and then loosely by DFT, which in a few left the potential's cell as it was. Where a further search of such a phase's structure and magnetic order ended lower and lowers the hull, that result counts.", "Through its 6 I, Fe shares faces with 2 Np. Through its 6 I, Np shares faces with 2 Fe.", "The strongest bonds, judged by their lengths, form chains, and the shortest contact between those is I–I at 4.12 Å.", "Relaxing the crystal in its magnetic order failed or led to another order, so its structure is not its own minimum.", "Occupations of the d shells' natural orbitals, out of 1 for each spin, with U = 2.5 eV on Fe: Fe, majority 1.00 × 4, 0.99 and minority 0.94, 0.17 × 2, 0.03 × 2.", "The electrons with a U may settle in several states, and this is the lowest that a search found in this cell.", "Both edges of the gap belong to the majority spin. Its gap is called direct or indirect in the zone of the magnetic cell, which is 4 times as large as the crystal's primitive cell and folds its bands. r²SCAN puts the filled 5f levels of neptunium too high and the empty ones too low, so the real gap may be much wider than r²SCAN's, as it was by 1.5 to 2 eV in our tests of three dioxides.", "Its bands and formation energy have no values with spin–orbit coupling, since the further runs for that didn't find the crystal's gap again, even without the coupling. In r²SCAN+U+rVV10 their gaps are 1.02 eV with it and 0.92 eV without it, on their own k-mesh."]}, "run_times": {"relaxation_and_ground_state": ["The learned potential PET-OMat, first guess at the structure, which DFT may not use (8 atoms): 8 s on 4 vCPUs (AMD EPYC).", "r²SCAN+U+rVV10 single point, 11 runs (8 atoms, spin-polarised): from 78 s (96 k-points, light settings) to 2.0 min (36 k-points) on 4 vCPUs (Intel Xeon), summing to 17 min.", "r²SCAN+U+rVV10 single point, 15 runs (spin-polarised): from 35 s (8 atoms, 80 k-points, light settings) to 9.4 min (32 atoms, 4 k-points, light settings) on 16 vCPUs (Intel Xeon), summing to 45 min.", "r²SCAN+U+rVV10 single point (32 atoms, 36 k-points, spin-polarised): 9.0 min on 32 vCPUs (AMD EPYC).", "r²SCAN+U+rVV10 search for the lowest filling of the orbitals (8 atoms, 12 k-points, spin-polarised, light settings): 75 s on 4 vCPUs (Intel Xeon).", "r²SCAN+U+rVV10 search for the lowest filling of the orbitals (32 atoms, 4 k-points, spin-polarised, light settings): 8.3 min on 16 vCPUs (Intel Xeon).", "r²SCAN+U+rVV10 relaxation, 13 runs (spin-polarised): from 91 s (8 atoms, 4×4×4 k-mesh, 5 steps) to 98 min (32 atoms, 8 k-points, 6 steps) on 16 vCPUs, summing to 4.1 h.", "r²SCAN+U+rVV10 relaxation (32 atoms, 36 k-points, spin-polarised, 6 steps): 55 min on 32 vCPUs (AMD EPYC).", "r²SCAN+U+rVV10 single point with band energies, 5 runs (32 atoms, spin-polarised): from 7.2 min to 15 min (both of those: 36 k-points, bands at 39 k-points) on 16 vCPUs, summing to 55 min.", "r²SCAN+U+rVV10+SOC single point with band energies (32 atoms, 6 k-points, bands at 18 k-points): 20 min on 32 vCPUs (AMD EPYC).", "Together these used 141 vCPU-hours."]}}